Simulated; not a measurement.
{"film": "Mo", "face": "Mo(321)", "precursor": "MoCl5", "co_reactants": ["N2H4"], "about": "A calculated cycle of thermal atomic layer deposition (ALD), in growth on one face of the film itself, so it says nothing of nucleation on another material. Its values are calculated, and use a measurement only where they say so. The precursor and the process may never have been tried, and volatility wasn't calculated. * marks an adsorbed species, (g) a gas and (s) a solid. Formulas show which atoms are joined, and no multiple bonds.", "caveat": "In rev-vdW-DF2's tests of this slab with Cl, CO and an adatom, a finer k-mesh than the energies' moved an energy of adsorption by up to 0.02 eV (0.9%), a wider cell (where the site was the same) by 0.010 eV (0.5%), and more held layers by 0.007 eV (0.4%), where the percentages are of those energies' mean size.", "series": ["Thermal ALD on Mo(321) with N2H4, in which the metal's precursor changes", "Thermal ALD on Mo(321) from MoCl5, in which the co-reactant changes", "Thermal ALD from MoCl5 and N2H4, in which the film or its face changes"], "conditions": "MoCl5 at 10 Pa for 2 s, then N2H4 at 100 Pa for 10 s, each followed by 5 s in vacuum.", "method": {"slab": "The slab was cut from the crystal at rev-vdW-DF2's lattice (a = 3.149 Å), and is 8.2 Å thick, with its lowest 45% of atoms held. It has narrow (110) terraces, between close-packed steps.", "dft": "Plane-wave PAW DFT in our DFT code. Each adsorbed fragment and each step was calculated alone on a slab about 11 to 14 Å wide. Learned potentials proposed poses and paths, and rev-vdW-DF2 gave the structures and the adsorbates' harmonic vibrations. r²SCAN+rVV10, optB88-vdW and RPBE are single points on those. optB88-vdW is close kin to rev-vdW-DF2, so their agreement shows little. RPBE has no dispersion, and can leave a molecule unbound on those structures, which acts as a false barrier to its landing, so its kinetics means little for bulky precursors.", "network": "The steps were listed by rule: the loss of each ligand, the scissions of small fragments, chosen transfers of H and of ligands, and the ways to volatile products. A step outside that list may be faster. A metal complex or silane that any of our cycles doses is taken only in the pose in which it lands, even where a step makes it on the face. Some have a form that is lower by 0.2 to about 2 eV, so such a step can be far too slow.", "rates": "Harmonic transition-state theory, on the adsorbates' own modes less a saddle's lowest, with those under 50 cm⁻¹ raised to that, and ideal gases with their full entropy. There's no tunnelling, and equivalent paths count once. Diffusion and a molecule's landing in its adsorbed state are assumed to have no barrier. An atom joins or leaves a solid, with no barrier, as a bare adatom. On a flat face a lone one usually lies well above the solid, so the last ligand may leave more easily at a real step or island. A metal atom can also do so with one of the face's O, as at a kink, and in a further run with one halogen. Either can give etching, which may or may not be real. Where DFT's layers of a compound film's own elements, or of Al or Zn, gather into islands, atoms also pass straight between those and the solids, which can speed etching as well as growth, though a step's values are a lone adatom's. Other atoms first have to leave theirs.", "simulation": "Our own mean-field rate equations, with 15 sites a nm² and nothing fitted to measurements, ran from the clean face for up to 100 cycles. Residues can go on building up for thousands, so even a growth that isn't marked as still changing may later fall, or stop. By-products never return, one with a metal, Si or B but no C or H leaves no faster than its vapour pressure in that functional allows (where it isn't also a reactant, and the calculated solids and 100 Pa of O2 can make it up; RPBE's is often many powers of ten above the others', and can give false etching), and the face keeps its structure. In a cycle, residues stay on top and block the face, and a solid that their chemical potentials favour is only noted. The precursor was also run by itself, on the steps that all its cycles on this face share, and once more with its metal's carbides, nitrides, oxides and phosphides free to grow and one atomic layer of the film within reach. Any carbon of its own can also become graphite, with no barrier, in a third such run, and in no other. In those three its own O, and its N except on a nitride, are crowded as its other fragments are. No other solid has a surface of its own, so the model can miss the growth of an oxide that ends a real window. The cycles ended sooner only where they repeated exactly, or were very slow to integrate. Any others are marked as still changing if their deposit varied by over 5% plus 0.005 atoms a nm² in the last 30, unless they swing. A swing's mean can depend on the time steps. Bare foreign adatoms that are under 1e-20 a site name no solid, unless the face also holds islands of them, or bare carbon chains.", "crowding": "A fragment's binding weakens as in DFT's layers of it, or of one with the same two or more atoms other than H, and steeply beyond the densest, which a small cell can make too sharp for a large ligand. Any other, and NH3, is raised by the layer's spreading pressure times its van der Waals footprint, and if it's volatile by at most its binding. Any attraction in DFT's layers is left out, unless single atoms gather into islands. A gas with a calculated vapour pressure counts as volatile above 1e-4 Pa, a sharp switch that can itself start or stop the growth. Only this cycle's own layers lend their curves, so another cycle on this face may crowd the same fragment differently. A molecule that may lie on top of the layer takes almost no room, so one that evaporates slowly can pile up past a layer. A metal complex's saddle is raised as its reactants are, and any other by the mean of its two sides. There are no hydrogen bonds between unlike species, so NH3 and H2O are hindered too much. In 5678 of our rev-vdW-DF2 calculations of a fragment or a saddle in a layer of another, made after this rule was chosen, the mean rise was 0.52 eV, and 0.80 eV by this rule, whose mean error was 0.50 eV (77% of the rises' mean size). 40% of those layers were of O, CO, Cl or F, and 75% on pure metals. A full layer can jam, since a step's products need their whole size in it, which can give a false lack of growth. Growth can be very sensitive to those sizes: making one residue 7% smaller cut one cycle's a hundredfold, and giving fragments that differ only in H their own sizes, in place of one, moved some onsets by over 200 K, in several functionals alike. The model also assumes that H crowds only H, that bare metal atoms crowd only each other, that a co-reactant's own O, N, halogen, Si, B, Al or Zn species crowd only each other (but for O beside a halide or oxide precursor), and that all the rest crowd each other. In DFT's layers those groups do crowd each other. The assumption stands in for a real layer's defects and for reactions on top of it, so the groups' amounts can add up to more than a real face holds. One further run has a single group."}, "checks_against_measurements": ["This model missed our pass mark against published processes (70% of each outcome right, and temperatures within 50 K, better than guessing their median and 75% in order). So did an earlier version, whose cases guided its changes. It ran at its own doses, on flat faces, and is fitted to no case, but wasn't built blind to any. Growth counted, self-limited or not, at any temperature that the paper tried, unless one foreign solid stayed favoured. The figures are rev-vdW-DF2's. Its new cases are too few for a pass. Of 6 processes that grew the metal, it grew it in 3, but all of those are just old cases with one more dose. In 6 that grew an oxide or a nitride, it grew no metal, but nothing else either. For 7 precursors, its temperatures of decomposition were a mean 219 K from the published ones (42% of the absolute temperature; +162 K with its sign), or 120 K (23%; +40 K) if their carbon can become graphite, against 85 K for guessing their median. Many of the published ones are only upper bounds, and one is disputed. On the old cases, which are no test of the changes, it grew the metal in 19 of the 24 that did (RPBE in 4, and rev-vdW-DF2 in 2 if every adsorbate crowds every other), and wrongly in 3 of the 11 that didn't. It was off by 78 K (16%; +58 K) in 18 lowest reported temperatures of growth, against 47 K for guessing, and by 267 K (50%; +255 K) in 8 of decomposition, or 126 K (24%; +37 K) with graphite, against 86 K. Temperatures outside 50 to 650 °C count as those ends, and without graphite 9 of the 15 precursors didn't decompose below 650 °C. Most of the processes that grew the metal burn the ligands of Ru, Rh or Ir, and none confirms the model's growth from a chloride, or of a silicide or an aluminide.", "Against the tabulated enthalpies of 26 whole reactions of 12 precursors (halides, carbonyls and RuO₄), for each molecule of precursor, the mean absolute error was 1.57 eV (47% of the mean size) in rev-vdW-DF2, 1.59 (47%) in r²SCAN+rVV10, 1.94 (57%) in optB88-vdW and 1.76 (52%) in RPBE. Every one was too far uphill in every method, so the methods' spread doesn't show this error. VASP repeated three of them in all but RPBE, and was a further 0.05 to 0.36 eV uphill (2% to 13% of the error). In rev-vdW-DF2, 93 differences between them of over 0.3 eV (5.1 on average) were 15% off, and 95% had the right sign. So rev-vdW-DF2 missed our pass mark (0.5 eV and 15%). For 3 that burn two precursors' ligands, the mean absolute error was 5.53 eV (8.9% of the mean size) in rev-vdW-DF2, 4.46 (7.1%) in r²SCAN+rVV10, 5.67 (9.1%) in optB88-vdW and 4.88 (7.8%) in RPBE. So rev-vdW-DF2 missed our pass mark (the same).", "Against 15 barriers of small molecules on Ru, Rh, Ir and NiAl, derived from measurements (three are those of functionals that match molecular beams, one of them RPBE), the mean absolute error was 0.41 eV (46% of the mean size) in rev-vdW-DF2, 0.50 (55%) in r²SCAN+rVV10, 0.35 (39%) in optB88-vdW and 0.16 (18%) in RPBE. On average rev-vdW-DF2 put the 7 from the gas 0.56 eV (77%) too low, the 5 splittings on the surface 0.29 eV (31%) too low and the 3 recombinations 0.28 eV (22%) too high. In rev-vdW-DF2, 29 differences between them of over 0.2 eV (0.87 on average) were 58% off, and 86% had the right sign. So rev-vdW-DF2 missed our pass mark (0.2 eV and 25%, with differences under 50% off and 85% right in sign). RPBE met it. Trends between faces are barely tested. No measured case had a halogen, a precursor or a large ligand, or was on Mo or a silicide.", "Against 9 binding energies of H, O and small molecules on Ru, Rh and Ir, derived from measurements, the mean absolute error was 0.33 eV (29% of the mean size) in rev-vdW-DF2, 0.49 (43%) in r²SCAN+rVV10, 0.33 (29%) in optB88-vdW and 0.29 (25%) in RPBE. In rev-vdW-DF2, all of them were too strong. RPBE's error is mostly that of NH₃ and two alkanes, which it binds too weakly or not at all. In rev-vdW-DF2, 7 differences between them of over 0.2 eV (0.61 on average) were 25% off, and 100% had the right sign. So rev-vdW-DF2 missed our pass mark (0.2 eV and 25%, with differences under 50% off and 85% right in sign). Trends between faces are barely tested. No measured case had a halogen, a precursor or a large ligand, or was on Mo or a compound."], "this_network": {"fragments": 21, "steps": {"with a saddle": 24, "with no saddle on their lowest proposed path": 2, "with an estimated top": 3, "dropped, since a fragment of theirs falls apart by itself": 2}, "layers": 6}, "how_steps_are_given": "Each functional's list is the reaction energy and the barrier (electronic, in eV), and log10 of the rate constant per second at 200, 300 and 400 °C. All are for the bare face, and count from reactants that lie apart, so crowding changes them. A rate is the constant times each reactant's coverage, and a landing's is for one site at its dose's pressure. The bonds and the prefactor are rev-vdW-DF2's, and the prefactor goes with the electronic barrier at 300 °C. The lists of fastest steps rank only scissions, chosen transfers and desorption, and not additions or most other reverse steps, which may be faster.", "cycle": {"simulation": "rev-vdW-DF2's at 550 °C", "outcome": "self-limited growth", "its last cycle's balance for each Mo atom, to two figures, without traces but with side reactions, which an endless supply of gas can make huge": "25000 MoCl5(g) + 570000 N2H4(g) → Mo(s) + 25000 MoCl4(g) + 12000 Cl2(g) + 1.1e+06 H2(g) + 570000 N2(g) + 6.9 HCl(g) + 12 Cl(g)", "doubt": "For its gases to leave at 550 °C, the model's crowding has to weaken their binding: MoCl4's by at least 2.8 eV, Cl2's by at least 3.8 eV and Cl's by at least 2.2 eV. On a real face they may stay, or react in another way.", "route": "One closed route along that cycle's net flows, for one unit of Mo. Others run beside it, so its net reaction needn't be the balance.", "net": {"reaction": "MoCl5(g) + 5/4 N2H4(g) → Mo(s) + 5/4 N2(g) + 5 HCl(g)", "electronic energy, and free energy at 200, 300 and 400 °C with each gas at 1 bar, in eV": {"rev-vdW-DF2": [0.4, -2.69, -3.21, -3.73], "r²SCAN+rVV10": [0.7, -2.39, -2.92, -3.44], "optB88-vdW": [0.6, -2.49, -3.01, -3.53], "RPBE": [-0.02, -3.11, -3.63, -4.15]}, "agreement": "The functionals agree on the sign at 300 °C, where they differ by up to 0.71 eV, or 22% of its mean size.", "by_other_methods": {"about": "Enthalpy at 298 K, partly from measurement. The gases and the solid's free atoms are in each method, in Gaussians, with rev-vdW-DF2's vibrations. The atoms condense by their elements' measured enthalpies of sublimation (CRC Handbook, 2000), and a compound forms from its elements in rev-vdW-DF2. It has no spin–orbit coupling, whose lowering of a heavy atom would put deposition further downhill. No rate or simulation uses it. Against the tabulated enthalpies of 12 reductions of gaseous halides and oxides by H₂, the mean absolute error was 0.46 eV (20% of the mean size) in ωB97M-V, 0.55 (23%) in ωB97M(2) and 0.35 (15%) in CCSD(T). So ωB97M-V missed our pass mark (0.5 eV and 15%). On the 26 reactions by which the slabs' methods were checked, the mean absolute error was 0.72 eV (21% of the mean size) in ωB97M-V, 0.85 (25%) in ωB97M(2) and 0.32 (9.4%) in CCSD(T). On the 3 that burn ligands, the mean absolute error was 1.68 eV (2.7% of the mean size) in ωB97M-V, 1.68 (2.7%) in ωB97M(2) and 0.32 (2.1%) in CCSD(T) (on the 1 that gave a value). No scored case had Rh or Ir.", "enthalpy_at_25_°C_eV": {"CCSD(T)": -2.24, "ωB97M-V": -2.07, "ωB97M(2)": -1.83}}}, "doses": [{"dose": "MoCl5", "sum": "MoCl5(g) → Mo(s) + 5 Cl*", "steps": [{"step": "MoCl5(g) → MoCl5*", "rev-vdW-DF2": [-7.03, 0.0, 3.7, 3.6, 3.6], "r²SCAN+rVV10": [-7.63, 0.0, 3.7, 3.6, 3.6], "optB88-vdW": [-6.9, 0.0, 3.7, 3.6, 3.6], "RPBE": [-4.84, 0.0, 3.7, 3.6, 3.6]}, {"step": "MoCl5* → MoCl2* + 3 Cl*, with no saddle by assumption", "note": "Many starts of MoCl5* fell apart as they relaxed on the learned potential PET-MAD, so the simulation lets it split and rejoin with no saddle, beside any path that has one. DFT didn't test that.", "reaction_energy_eV": {"rev-vdW-DF2": -3.47, "r²SCAN+rVV10": -3.67, "optB88-vdW": -3.5, "RPBE": -3.93}}, {"step": "MoCl2* → MoCl* + Cl*", "rev-vdW-DF2": [-0.35, 0.17, 11.2, 11.5, 11.7], "r²SCAN+rVV10": [-0.43, 0.12, 11.7, 11.9, 12.1], "optB88-vdW": [-0.35, 0.17, 11.2, 11.5, 11.7], "RPBE": [-0.48, 0.14, 11.5, 11.7, 11.9], "bonds_at_the_saddle": "Mo–Cl 2.72 Å", "log10_prefactor": 13.0}, {"step": "MoCl* → Mo* + Cl*", "rev-vdW-DF2": [-0.07, 0.25, 10.2, 10.7, 11.0], "r²SCAN+rVV10": [-0.05, 0.3, 9.7, 10.2, 10.6], "optB88-vdW": [-0.1, 0.22, 10.5, 10.9, 11.2], "RPBE": [-0.13, 0.24, 10.3, 10.8, 11.1], "bonds_at_the_saddle": "Mo–Cl 2.88 Å", "log10_prefactor": 12.9}, {"step": "Mo* → Mo(s)", "reaction_energy_eV": {"rev-vdW-DF2": -0.52, "r²SCAN+rVV10": -0.58, "optB88-vdW": -0.5, "RPBE": -0.5}}]}, {"dose": "N2H4", "sum": "5/4 N2H4(g) + 5 Cl* → 5/4 N2(g) + 5 HCl(g)", "steps": [{"step": "N2H4(g) → N2H4*", "times": "5/4", "rev-vdW-DF2": [-1.87, 0.0, 5.2, 5.1, 5.1], "r²SCAN+rVV10": [-2.05, 0.0, 5.2, 5.1, 5.1], "optB88-vdW": [-1.85, 0.0, 5.2, 5.1, 5.1], "RPBE": [-1.14, 0.0, 5.2, 5.1, 5.1]}, {"step": "N2H4* → NH2NH* + H*", "times": "5/4", "rev-vdW-DF2": [-1.14, 0.6, 8.3, 9.1, 9.7], "r²SCAN+rVV10": [-1.24, 0.65, 7.8, 8.7, 9.3], "optB88-vdW": [-1.15, 0.66, 7.7, 8.6, 9.2], "RPBE": [-1.03, 0.81, 6.0, 7.2, 8.1], "bonds_at_the_saddle": "N–H 1.36 Å", "log10_prefactor": 14.3}, {"step": "NH2NH* → NHNH* + H*", "times": "5/4", "rev-vdW-DF2": [-0.76, 0.8, 6.8, 8.0, 8.8], "r²SCAN+rVV10": [-0.84, 0.83, 6.5, 7.7, 8.6], "optB88-vdW": [-0.76, 0.88, 5.9, 7.2, 8.2], "RPBE": [-0.65, 0.94, 5.3, 6.7, 7.7], "bonds_at_the_saddle": "N–H 1.35 Å", "log10_prefactor": 15.0}, {"step": "NHNH* → NHN* + H*", "times": "5/4", "rev-vdW-DF2": [-0.46, 1.04, 3.9, 5.5, 6.7], "r²SCAN+rVV10": [-0.48, 1.13, 2.8, 4.7, 6.0], "optB88-vdW": [-0.46, 1.1, 3.2, 5.0, 6.2], "RPBE": [-0.38, 1.16, 2.6, 4.4, 5.8], "bonds_at_the_saddle": "N–H 1.31 Å", "log10_prefactor": 14.6}, {"step": "NHN* → N2* + H*", "times": "5/4", "rev-vdW-DF2": [-0.95, 0.62, 7.8, 8.7, 9.4], "r²SCAN+rVV10": [-1.06, 0.62, 7.8, 8.7, 9.3], "optB88-vdW": [-0.93, 0.72, 6.8, 7.9, 8.6], "RPBE": [-0.96, 0.68, 7.1, 8.2, 8.9], "bonds_at_the_saddle": "N–H 1.35 Å", "log10_prefactor": 14.1}, {"step": "N2* → N2(g)", "times": "5/4", "rev-vdW-DF2": [1.91, 1.91, -3.3, 0.2, 2.6], "r²SCAN+rVV10": [2.03, 2.03, -4.6, -0.9, 1.7], "optB88-vdW": [1.79, 1.79, -2.1, 1.2, 3.5], "RPBE": [0.99, 0.99, 6.4, 8.2, 9.5], "log10_prefactor": 17.0}, {"step": "Cl* + H* → HCl*", "times": "5", "note": "Its lowest proposed path had no saddle. Any further barrier is the height of a pose on that path over the lowest one.", "rev-vdW-DF2": [2.77, 2.77, -16.2, -11.0, -7.3], "r²SCAN+rVV10": [3.0, 3.0, -18.4, -12.8, -8.8], "optB88-vdW": [2.81, 2.81, -16.6, -11.3, -7.6], "RPBE": [2.79, 2.79, -16.3, -11.0, -7.3], "log10_prefactor": 13.4}, {"step": "HCl* → HCl(g)", "times": "5", "rev-vdW-DF2": [0.41, 0.41, 10.5, 11.2, 11.6], "r²SCAN+rVV10": [0.52, 0.52, 9.4, 10.2, 10.8], "optB88-vdW": [0.41, 0.41, 10.5, 11.2, 11.6], "RPBE": [-0.03, 0.0, 13.0, 13.1, 13.1], "log10_prefactor": 14.8}]}]}, "competing_reactions": {"fastest_steps_of_each_reactant_and_ligand": {"MoCl5*": [{"step": "MoCl5* → MoCl2* + 3 Cl*, with no saddle by assumption", "values": "as above"}, {"step": "MoCl5* → MoCl4* + Cl*", "note": "In DFT further bonds parted beyond its top.", "rev-vdW-DF2": [-1.16, 0.0, 12.3, 12.3, 12.3], "r²SCAN+rVV10": [-1.27, 0.0, 12.5, 12.5, 12.4], "optB88-vdW": [-1.25, 0.0, 12.3, 12.3, 12.3], "RPBE": [-1.3, 0.0, 12.4, 12.4, 12.4], "bonds_at_the_saddle": "Mo–Cl 2.58 Å", "log10_prefactor": 12.3}, {"step": "MoCl5* → MoCl5(g)", "rev-vdW-DF2": [7.03, 7.03, -55.7, -42.9, -33.9], "r²SCAN+rVV10": [7.63, 7.63, -62.2, -48.2, -38.4], "optB88-vdW": [6.9, 6.9, -54.4, -41.8, -32.9], "RPBE": [4.84, 4.84, -32.4, -23.6, -17.5], "log10_prefactor": 18.9}], "N2H4*": [{"step": "N2H4* → 2 NH2*", "rev-vdW-DF2": [-3.47, 0.15, 12.5, 12.8, 12.9], "r²SCAN+rVV10": [-3.73, 0.21, 12.0, 12.3, 12.5], "optB88-vdW": [-3.52, 0.12, 12.9, 13.0, 13.1], "RPBE": [-3.5, 0.12, 12.9, 13.1, 13.1], "bonds_at_the_saddle": "N–N 1.69 Å", "log10_prefactor": 14.1}, {"step": "N2H4* → NH2NH* + H*", "values": "as above"}, {"step": "N2H4* → N2H4(g)", "rev-vdW-DF2": [1.87, 1.87, -2.3, 1.0, 3.3], "r²SCAN+rVV10": [2.05, 2.05, -4.2, -0.6, 1.9], "optB88-vdW": [1.85, 1.85, -2.1, 1.1, 3.4], "RPBE": [1.14, 1.14, 5.5, 7.5, 8.8], "log10_prefactor": 17.4}]}, "the_precursor_alone": {"about": "One dose and purge of the precursor on the clean face at 400 °C, in rev-vdW-DF2's simulation.", "gases_given_off_less_taken_up_per_nm2": {"MoCl5(g)": -400, "MoCl4(g)": 400, "Cl2(g)": 200, "Cl(g)": 0.008}, "left_on_each_nm2": {"Cl*": 11}, "doubt": "For its gases to leave at 400 °C, the model's crowding has to weaken their binding: MoCl4's by at least 3.4 eV and Cl2's by at least 4.3 eV. On a real face they may stay, or react in another way.", "one_of_its_routes": "MoCl5(g) → MoCl4(g) + 1/2 Cl2(g)", "steps": [{"step": "MoCl5(g) → MoCl5*", "values": "as above"}, {"step": "MoCl5* → MoCl4* + Cl*", "values": "as above"}, {"step": "MoCl4* → MoCl4(g)", "rev-vdW-DF2": [5.97, 5.97, -44.8, -33.9, -26.3], "r²SCAN+rVV10": [6.21, 6.21, -47.5, -36.1, -28.2], "optB88-vdW": [5.9, 5.9, -44.1, -33.3, -25.8], "RPBE": [3.86, 3.86, -22.4, -15.4, -10.5], "log10_prefactor": 18.5}, {"step": "2 Cl* → Cl2(g)", "times": "1/2", "note": "No minimum was found for Cl2*, whose pieces stand for it.", "rev-vdW-DF2": [6.57, 6.57, -53.7, -41.7, -33.2], "r²SCAN+rVV10": [7.18, 7.18, -60.2, -47.0, -37.8], "optB88-vdW": [6.62, 6.62, -54.3, -42.1, -33.6], "RPBE": [5.96, 5.96, -47.2, -36.3, -28.6], "log10_prefactor": 16.1}]}, "by_thermodynamics": {"about": "Each reactant's most favourable overall reaction by itself or with the film, whatever its rate, among the calculated solids and this network's gases, by rev-vdW-DF2's free energy at 300 °C.", "MoCl5": {"reaction": "3/2 Mo(s) + MoCl5(g) → 5/2 MoCl2(s)", "electronic energy, and free energy at 200, 300 and 400 °C with each gas at 1 bar, in eV": {"rev-vdW-DF2": [-3.11, -1.89, -1.65, -1.41], "r²SCAN+rVV10": [-3.41, -2.19, -1.95, -1.71], "optB88-vdW": [-3.35, -2.12, -1.88, -1.64], "RPBE": [-1.74, -0.52, -0.28, -0.04]}, "agreement": "The functionals agree on the sign at 300 °C, where they differ by up to 1.67 eV, or 116% of its mean size."}, "N2H4": {"reaction": "4 Mo(s) + N2H4(g) → 2 Mo2N(s) + 2 H2(g)", "electronic energy, and free energy at 200, 300 and 400 °C with each gas at 1 bar, in eV": {"rev-vdW-DF2": [-2.49, -3.43, -3.52, -3.62], "r²SCAN+rVV10": [-2.29, -3.23, -3.32, -3.42], "optB88-vdW": [-2.59, -3.53, -3.63, -3.73], "RPBE": [-1.28, -2.22, -2.32, -2.42]}, "agreement": "The functionals agree on the sign at 300 °C, where they differ by up to 1.31 eV, or 41% of its mean size."}}, "decomposition_in_the_gas": {"method": "Single points in Gaussian bases in our DFT code, on PBE0-D3(BJ) structures, for the single steps that a search with the learned potential OrbMol-v2 found likeliest. Saddles have transition-state theory's rates, and bonds that break without one a ceiling, from rejoining at every collision. The rates are for 10 Pa of the vapour in 100 Pa of N2, and are forward ones alone, so less is lost where the products rejoin. Surfaces, chains and routes of several steps aren't counted, and can be far faster. Against 5 measured rates of silanes' and aluminium alkyls' eliminations at high pressure, the rates were off by a mean factor of 18.1 in ωB97M-V, 19.8 in PBE0-D3(BJ) and 86.0 in r²SCAN-D4. As free-energy barriers, in ωB97M-V, 8 differences between them of over 0.2 eV (0.68 on average) were 29% off, and 100% had the right sign. So ωB97M-V missed our pass mark (tenfold, with differences under 50% off and 85% right in sign). No transition metal's rate was checked, nor the slowing at low pressure. These rates aren't in the simulation.", "MoCl5": {"fastest_at_400_°C": "MoCl5 → MoCl4 + Cl", "log10 of a ceiling on the calculated channels' forward rate per second at 200, 300 and 400 °C": {"ωB97M-V": [-2.2, 0.4, 2.0], "PBE0-D3(BJ)": [-3.7, -0.8, 1.1], "r²SCAN-D4": [-5.9, -2.4, -0.1], "ωB97M(2)": [-4.0, -1.0, 0.9], "CCSD(T)": [-3.0, -0.3, 1.5]}}, "N2H4": {"fastest_at_400_°C": "N2H4 → 2 NH2", "doubts": ["The total lacks N2H4 → NHNH + H2, which has no rate but may be faster."], "log10 of a ceiling on the calculated channels' forward rate per second at 200, 300 and 400 °C": {"ωB97M-V": [-16.7, -11.6, -8.0], "PBE0-D3(BJ)": [-16.1, -11.1, -7.6], "r²SCAN-D4": [-13.5, -9.0, -5.9], "ωB97M(2)": [-16.8, -11.7, -8.1], "CCSD(T)": [-15.6, -10.7, -7.3]}}}}, "simulated_growth": {"about": "Simulated every 25 °C. Growth is the metal's atoms a nm² in the last cycle, and counts from 0.15. It's unlimited, as in chemical vapour deposition, if it's over 30 or if a dose of the precursor by itself still deposits over a quarter as much after 200 to 1,900 s of it, on the shared steps, which lack any traps or routes that this cycle's add. That deposit may then still be changing, by tenfold or more. What one reactant deposits otherwise is named at about that share, and etching is a net loss of the metal. Such rates assume an endless supply of gas. Self-limited growth needn't be saturated, since the cycle may clear the residues that stop a reactant by itself. A window is where growth is self-limited, the metal's share of the deposit is within 9 at.% of the film's, the precursor doesn't go on depositing with its residues, and no foreign solid is named. One is named only if it's favoured at the end of every dose (in unlimited growth, of the precursor's), among the elements and the incomplete set of compounds, nearly all binary, that were calculated. The face also has to hold over one atom a nm² of each of its foreign elements, even if only in whole ligands, so a solid may be favoured within a window too. Of several, the one that gains most for each of its atoms is named, though another may be more stable. All four functionals put every checked deposition from a halide, a carbonyl or RuO4 too far uphill, by about half of its enthalpy's mean size, so a lack of growth, or etching, may be false even where they agree.", "doubt": "In the model all sites are alike, and each fragment and top has the best place that was found, so on this face every site can act as the step's edge, and the terraces have no paths of their own. Up to 400 °C the film is etched as MoCl4 in only some functionals (250 to 400 °C in RPBE), so that may be their error. Near or below the simulated amounts of N*, DFT's layers rebuild the face or react, so their saturation is unsure, and a real face may go on reacting.", "rev-vdW-DF2": {"outcomes": {"50 to 325 °C": "no growth of Mo, with solid MoCl2 favoured", "350 to 525 °C": "no growth of Mo", "550 to 575 °C": "self-limited growth", "600 °C": "no growth of Mo", "625 to 650 °C": "etching"}, "°C": [100, 150, 200, 250, 300, 350, 400], "Mo in a cycle": [0, 0, 0, 0, 0, -0.012, -0.039], "Mo from the precursor alone": [0, 0, 0, 0, 0, 0, -0.026], "at_400_°C_where_the_cycles_give_no_growth": {"left_on_each_nm2": {"Cl*": 11, "N*": 7.5}}}, "r²SCAN+rVV10": {"outcomes": {"50 to 375 °C": "no growth of Mo, with solid MoCl2 favoured", "400 to 600 °C": "no growth of Mo", "625 to 650 °C": "self-limited growth"}, "°C": [100, 150, 200, 250, 300, 350, 400], "Mo in a cycle": [0, 0, 0, 0, 0, 0, -0.053], "Mo from the precursor alone": [0, 0, 0, 0, 0, 0, 0], "at_400_°C_where_the_cycles_give_no_growth": {"left_on_each_nm2": {"Cl*": 11, "N*": 7.7}}}, "optB88-vdW": {"outcomes": {"50 °C": "no growth of Mo, with solid MoN favoured", "75 to 325 °C": "no growth of Mo, with solid MoCl2 favoured", "350 to 575 °C": "no growth of Mo", "600 to 650 °C": "etching"}, "°C": [100, 150, 200, 250, 300, 350, 400], "Mo in a cycle": [0, 0, 0, 0, 0, -0.056, -0.074], "Mo from the precursor alone": [0, 0, 0, 0, 0, 0, -0.068], "at_400_°C_where_the_cycles_give_no_growth": {"left_on_each_nm2": {"Cl*": 10, "N*": 7.4}}}, "RPBE": {"outcomes": {"50 to 225 °C": "no growth of Mo, with solid MoCl2 favoured", "250 to 650 °C": "etching"}, "°C": [100, 150, 200, 250, 300, 350, 400], "Mo in a cycle": [0, 0, 0, -0.92, -0.95, -32000, -31000], "Mo from the precursor alone": [0, 0, 0, -0.089, -0.95, -32000, -31000], "at_225_°C_where_the_cycles_give_no_growth": {"left_on_each_nm2": {"Cl*": 11, "N*": 9.0}}}, "rev-vdW-DF2, if every adsorbate crowds every other": {"50 to 350 °C": "no growth of Mo, with solid MoCl2 favoured", "375 to 575 °C": "no growth of Mo", "600 to 650 °C": "etching"}, "rev-vdW-DF2, if a metal atom can join or leave the film with one halogen, as at a kink": {"50 to 300 °C": "no growth of Mo, with solid MoCl2 favoured", "325 to 525 °C": "no growth of Mo", "550 to 650 °C": "etching"}}, "one_simulated_cycle": {"about": "Cycle 3 of rev-vdW-DF2's simulation at 550 °C, on each nm². Only the largest amounts are given.", "doses": [{"dose": "MoCl5", "gases_given_off_less_taken_up": {"MoCl5(g)": -5100, "MoCl4(g)": 5100, "Cl2(g)": 2500, "Cl(g)": 2.4, "N2(g)": 0.088, "MoCl3(g)": 0.0062}, "left_after_its_purge": {"Cl*": 9.8, "N*": 5.5}}, {"dose": "N2H4", "gases_given_off_less_taken_up": {"H2(g)": 230000, "N2H4(g)": -120000, "N2(g)": 120000, "HCl(g)": 1.4}, "left_after_its_purge": {"Cl*": 8.4, "N*": 5.7}}]}, "simulated_window_up_to_400_°C": {"rev-vdW-DF2": "none", "r²SCAN+rVV10": "none", "optB88-vdW": "none", "RPBE": "none", "agreement": "No functional has one.", "rev-vdW-DF2, if every adsorbate crowds every other": "none", "rev-vdW-DF2, if a metal atom can join or leave the film with one halogen, as at a kink": "none", "solids_within_a_cycle": "At 550 °C rev-vdW-DF2 favours solid MoCl2 after MoCl5, by 0.28 eV an atom; and Mo2N after N2H4, by 0.09 eV an atom. The model keeps such atoms on top, for another dose to remove, so a real film may be less pure, or that solid."}}